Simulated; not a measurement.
{"formula": "SrNiPdSi2", "space_group": "I-4m2", "property": "orbital make-up of the electronic states", "method": {"name": "r²SCAN, with Löwdin's projections of the states", "program": "our DFT code", "known_error": "In our tests on 61 crystals, our DFT code and VASP agreed within 0.05 eV on a centre and 1 point on a share nine times in ten, but another choice of orbitals often changes a share by 10 to 60% of itself, and typically moves a centre by 0.1 eV, or by 0.3 for an early metal's d and 0.7 for a metal's p."}, "notes": ["Our DFT code projects the states on free atoms' orbitals, made orthogonal by Löwdin's method, and our own script averages over energy, so counts and shares are approximate.", "A shell's centre is the mean energy of the middle 80% of its filled states, over all its element's atoms, and its marks are the means around their 10% and 90% points. Its count includes its share of the bonds, so a formally empty shell has one too.", "Energies are from the Fermi level, and states are counted down to −12 eV, or −17 for Si 3p. A shell may have gaps between its marks, so its centre is a mean and needn't be a level. Weight in a distant band can pull a mark far out, and the centre too.", "Densities of states are of both spins, and are converged to about 5%, except beside narrow peaks and in dips. Those at the Fermi level are averaged over about 0.1 eV, so beside a steep edge they take in its tail.", "The rest of the states lies in shells that aren't named, such as most elements' outer s, or in no orbital, as between the atoms. Most metals' empty p shells aren't projected on, so their neighbours' counts and shares take in part of that weight.", "The empty d shell of Sr is projected on for the shares, and not for the counts.", "The d shell of Sr is wide enough to take in part of the neighbours' states, so its weight at the Fermi level can be too high."], "values": {"filled_shells": {"Ni 3d": {"electrons_per_atom": 8.9, "centre_eV": -2.0, "lower_mark_eV": -3.1, "upper_mark_eV": -0.7}, "Pd 4d": {"electrons_per_atom": 9.3, "centre_eV": -4.13, "lower_mark_eV": -5.6, "upper_mark_eV": -2.1}, "Si 3p": {"electrons_per_atom": 3.2, "centre_eV": -3.15, "lower_mark_eV": -5.8, "upper_mark_eV": -0.5}}, "states_at_the_fermi_level_per_eV_per_atom": 0.57, "mean_states_per_eV_per_atom_in_ranges_from_the_fermi_level": {"−1.5 to 0 eV": 0.58, "−0.3 to 0 eV": 0.59, "0 to 0.3 eV": 0.55, "0 to 1.5 eV": 0.39}, "shares_at_the_fermi_level_percent": {"Si 3p": 34, "Ni 3d": 27, "Sr 4d": 16, "Pd 4d": 11, "the rest": 11}, "states_at_the_fermi_level_per_eV_per_atom_of_its_element": {"Sr 4d": 0.47, "Ni 3d": 0.78, "Pd 4d": 0.32, "Si 3p": 0.48}}, "structure": {"cell": {"a": 4.195, "c": 9.989}, "sites": [["Sr", "2a", 0, 0, 0], ["Ni", "2c", 0, 0.5, 0.25], ["Pd", "2d", 0, 0.5, 0.75], ["Si", "4e", 0, 0, 0.3671]], "relaxed_in": "r²SCAN", "starting_structure": "a calculated one from the Alexandria database"}, "ground_state": {"method": "r²SCAN", "program": "our DFT code", "energy_above_hull_meV_per_atom": 53, "magnetic_order": "none"}, "notes_on_the_results": {"notes": ["Within 1.5 eV of the Fermi level the density of states, per eV and atom and averaged over about 0.1 eV, is highest (0.85) at −0.60 eV. It stays above half of that from −1.18 to +0.53 eV. Within 1.5 eV of the Fermi level it is lowest (0.27) at the upper end of that range."]}, "run_times": {"this_property": ["Our DFT code, r²SCAN single point with density of states, 2 runs (5 atoms, 9×9×9 k-mesh, 17×17×17 k-mesh for the density of states): 40 to 47 s each on 4 vCPUs (AMD EPYC).", "Of these, the runs added for the analysis of the shells (methods run: r²SCAN) used 3.1 vCPU-minutes.", "Of these, the runs added for the analysis of the Fermi level (methods run: r²SCAN) used 2.7 vCPU-minutes.", "A calculation may also rest on runs that weren't added for it."]}}